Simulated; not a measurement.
{"series": "A molecule parts over two of the surface's atoms (the proton's relay: none; the surface: fluorinated monoclinic ZrO₂(-111), with 18.0 F per nm²; the site: 1; the cation's halogens: F₅; the atoms to which its halves are drawn: Zr and O)", "what_changes": "the etchant", "about": "These values are gathered from the members' own records, and the series may have further members that aren't given here. A pair of members is compared in the methods that have both. The methods disagree on it if two put it in opposite orders, each by more than any stated margin, and it's otherwise too close to tell if one is within that margin. Signs are counted likewise. A percentage is null where the mean size is within the margin. Agreement between methods doesn't show that they're right.", "quantities": [{"quantity": "the adsorption energy, in eV", "methods_and_checks": ["Plane-wave PAW DFT on slabs in VASP 6.6.1, with no zero-point terms. A learned potential proposed the structures, r²SCAN+rVV10 converged them, and any other method is a single point on those. This sort of step hasn't been checked against measurements. Where 17 saddles from the same search were set against experiments, mostly for small molecules on silicon and metals, r²SCAN+rVV10's energy from the gas was off by 0.38 eV on average (70% of their mean size), and too low in 16. These checks, and any counts of repeated searches, are from calculations in our DFT code, another code. The quickest 26 of 28 steps that were searched afresh in both codes had the same sort of outcome, though in one a search found only a part of the path. Their r²SCAN+rVV10 barriers and other energies differed by a mean 0.018 eV (under 2%), and by at most 0.05 eV but for two reaction energies (0.13 and 0.28 eV), whose searches probably found different products. The other 2 weren't compared. RPBE has no dispersion term, so can put a state that dispersion binds, as it does a large adsorbed molecule, far too high. The methods' agreement is therefore also counted without it."], "members": [{"member": "HCl", "note": "Its own record lists a doubt. Its path also pulls a cation from its site.", "r²SCAN+rVV10": -0.38, "HSE06-D3(BJ)": -0.39, "rev-vdW-DF2": -0.3, "RPBE": 0.3}, {"member": "HF", "note": "Its own record lists a doubt. Its path also pulls a cation from its site.", "r²SCAN+rVV10": -0.79, "HSE06-D3(BJ)": -0.67, "rev-vdW-DF2": -0.62, "RPBE": 0.01}], "agreement": {"margin": 0.03, "all methods but RPBE": {"on_each_member's_sign": {"agree": 2, "disagree": 0}, "on_each_pair's_order": {"agree": 1, "disagree": 0}}, "all methods": {"on_each_member's_sign": {"agree": 0, "disagree": 1, "too_close_to_tell": 1}, "on_each_pair's_order": {"agree": 1, "disagree": 0}}, "HSE06-D3(BJ) against r²SCAN+rVV10": {"on_each_member's_sign": {"agree": 2, "disagree": 0}, "on_each_pair's_order": {"agree": 1, "disagree": 0}, "mean_difference": 0.055, "mean_absolute_difference_as_percent_of_the_mean_size": 11.1, "mean_absolute_difference_in_changes_between_members_as_percent_of_their_mean_size": 31.7}, "rev-vdW-DF2 against r²SCAN+rVV10": {"on_each_member's_sign": {"agree": 2, "disagree": 0}, "on_each_pair's_order": {"agree": 1, "disagree": 0}, "mean_difference": 0.125, "mean_absolute_difference_as_percent_of_the_mean_size": 21.4, "mean_absolute_difference_in_changes_between_members_as_percent_of_their_mean_size": 22.0}, "RPBE against r²SCAN+rVV10": {"on_each_member's_sign": {"agree": 0, "disagree": 1, "too_close_to_tell": 1}, "on_each_pair's_order": {"agree": 1, "disagree": 0}, "mean_difference": 0.74, "mean_absolute_difference_as_percent_of_the_mean_size": 126.5, "mean_absolute_difference_in_changes_between_members_as_percent_of_their_mean_size": 29.3}}}, {"quantity": "the reaction energy, in eV"}]}